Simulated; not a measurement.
{"material": "Fe(110) on B-ended HfB₂(0001) (aluminium diboride structure)", "family": "metal films on borides", "design": {"metal": "Fe(110)", "substrate": "HfB2(0001):B"}, "interface": "Fe(110) on B-ended HfB₂(0001) (aluminium diboride structure)", "metal_structure": "bcc", "model": "A clean film on a clean face, at 0 K. It is strained to a common cell with at least six of its atoms to a layer, and never to a smaller one or a multiple of that, even where the two lattices match, so it usually meets the face at many different sites. The work of adhesion is the work to part them, or twice the metal's surface energy if that is less. The contact angle follows from it by the Young–Dupré equation.", "method": "r²SCAN+rVV10 with PAW at 450 eV, in the DFT code. The learned potential PET-MAD searched for the face's reconstruction and the film's placing, and DFT relaxed the lowest that it found, with the ceramic's lower half held and the film's outer layers rigid. There is no dipole correction. Each material's crystal and surface energy, and an insulator's band edges, were calculated once beforehand, and aren't among this design's timed runs.", "check_against_measurements": {"summary": "The work of adhesion was compared with published wetting, mostly read at second hand (Samsonov 1973, Passerone 2006 and 2007, and others). Nearly all is of liquid drops, whose works were divided by 0.78, the median ratio of the liquids' measured tensions to the calculated surface energies. On 18 pairs, changes were 1.21 J/m² off, against 1.36 for predicting none. All 18 were calculated to wet fully, though 13 were measured at over 90°, perhaps on oxidised faces. Each value is then twice the metal's surface energy, whatever the substrate. With one disputed pair, Cu on TiB₂, the method is no better than predicting no change. The height is unchecked. Those pairs are all on TiB₂, ZrB₂ and HfB₂, so the other borides are unchecked, as are films of Sb, Bi and compounds.", "properties": {"work of adhesion": {"bar": "missed, with an error in a change of 1.21 J/m² where at most 0.45 was allowed, and 55% of signs right where 80% were needed", "least_change_taken_as_resolved": "1.3 J/m²"}}}, "warnings": ["PET-MAD has no spin and distorts iron films, so this placing is little better than random. A defect left in the film can lower the work by about 0.25 J/m².", "The pair was screened for reactions by a potential with no spin, which can miss this metal's."], "caution": "Some of these results are doubtful; see the notes after them.", "work_of_adhesion_J_per_m2": 5.48, "work_to_part_J_per_m2": 5.48, "work_to_part_before_sides_relax_J_per_m2": 5.8, "work_to_part_by_PET_MAD_J_per_m2": 5.2, "given_back_as_sides_relax_J_per_m2": {"film": 0.11, "ceramic": 0.21}, "contact_angle_degrees": 22, "metal_surface_energy_J_per_m2": 2.84, "ceramic_surface_energy_mean_of_both_faces_J_per_m2": 4.41, "first_layer_above_highest_ceramic_atom_angstrom": 1.73, "first_layer_to_nearest_ceramic_atom": {"Fe–Hf": {"least_angstrom": 3.29, "mean_angstrom": 3.69, "film_atoms": 9, "film_atoms_near_the_least": 2, "near_means_within_angstrom": 0.35}, "Fe–B": {"least_angstrom": 2.05, "mean_angstrom": 2.1, "film_atoms": 9, "film_atoms_near_the_least": 9, "near_means_within_angstrom": 0.35}}, "in_the_top_angstrom_of_a_cell_of_the_bare_face": "2 B", "area_angstrom2": 51.0, "film_principal_strains": [0.021, -0.0372], "angle_as_laid_between_film_shortest_in_plane_bond_and_face_shortest_repeat_degrees": 13.9, "k_mesh": [4, 3, 1], "structure_relaxed_by_PET_MAD": {"cell_angstrom": [[-6.265, 0.0, 0.0], [1.566, -8.138, 0.0], [0.0, 0.0, 27.029]], "elements": ["Hf", "Hf", "Hf", "Hf", "Hf", "Hf", "B", "B", "B", "B", "B", "B", "B", "B", "B", "B", "B", "B", "Hf", "Hf", "Hf", "Hf", "Hf", "Hf", "B", "B", "B", "B", "B", "B", "B", "B", "B", "B", "B", "B", "Hf", "Hf", "Hf", "Hf", "Hf", "Hf", "B", "B", "B", "B", "B", "B", "B", "B", "B", "B", "B", "B", "Fe", "Fe", "Fe", "Fe", "Fe", "Fe", "Fe", "Fe", "Fe", "Fe", "Fe", "Fe", "Fe", "Fe", "Fe", "Fe", "Fe", "Fe", "Fe", "Fe", "Fe", "Fe", "Fe", "Fe", "Fe", "Fe", "Fe", "Fe", "Fe", "Fe", "Fe", "Fe", "Fe", "Fe", "Fe", "Fe"], "positions_angstrom": [[-3.132, -5.425, 5.5], [-4.698, -2.713, 5.5], [0.0, -5.425, 5.5], [-1.566, -2.713, 5.5], [-1.566, -8.138, 5.5], [-4.698, -8.138, 5.5], [-3.132, -3.617, 7.176], [-4.698, -0.904, 7.176], [0.001, -3.617, 7.176], [-1.566, -0.904, 7.176], [-1.566, -6.33, 7.176], [-4.698, -6.33, 7.176], [-1.567, -4.521, 7.176], [-3.133, -1.808, 7.176], [-4.699, -4.521, 7.176], [-0.0, -1.808, 7.176], [-0.0, -7.233, 7.176], [-3.133, -7.233, 7.176], [-3.132, -5.425, 8.914], [-4.698, -2.713, 8.914], [0.0, -5.425, 8.914], [-1.566, -2.713, 8.914], [-3.132, 0.0, 8.914], [0.0, 0.0, 8.914], [-3.133, -3.616, 10.651], [-4.694, -0.907, 10.658], [-0.003, -3.62, 10.658], [-1.564, -0.903, 10.654], [-1.559, -6.33, 10.667], [-4.698, -6.331, 10.657], [-1.563, -4.52, 10.657], [-3.135, -1.808, 10.655], [-4.7, -4.522, 10.666], [0.002, -1.81, 10.65], [0.008, -7.231, 10.655], [-3.129, -7.235, 10.65], [-3.125, -5.424, 12.374], [-4.722, -2.72, 12.394], [0.004, -5.421, 12.42], [-1.576, -2.696, 12.388], [-3.112, 0.008, 12.378], [0.017, -0.012, 12.394], [-3.144, -3.551, 14.015], [-4.7, -0.956, 14.135], [-0.096, -3.644, 14.16], [-1.578, -0.851, 14.197], [-1.55, -6.348, 14.237], [-4.602, -6.367, 14.07], [-1.659, -4.487, 14.079], [-3.133, -1.774, 14.085], [-4.688, -4.5, 14.219], [-0.032, -1.834, 14.151], [0.091, -7.209, 14.097], [-3.108, -7.292, 14.031], [-3.348, -4.265, 15.867], [-7.323, -4.972, 15.92], [-5.166, -5.771, 15.886], [-2.835, -6.684, 15.922], [-6.898, -7.464, 15.932], [-4.598, -8.264, 15.399], [-2.193, -9.322, 15.992], [-6.367, -10.706, 15.411], [-5.453, -3.108, 15.849], [-3.029, -2.71, 17.607], [-7.025, -3.323, 17.613], [-4.807, -4.387, 17.717], [-2.522, -5.257, 17.747], [-6.541, -6.155, 17.762], [-4.338, -7.157, 17.647], [-2.035, -7.855, 17.743], [-6.035, -9.028, 17.537], [-3.781, -9.635, 17.631], [-3.452, -4.041, 19.51], [-7.454, -4.945, 19.51], [-5.192, -5.849, 19.51], [-2.929, -6.754, 19.51], [-6.932, -7.658, 19.51], [-4.67, -8.562, 19.51], [-2.407, -9.466, 19.51], [-6.41, -10.37, 19.51], [-5.714, -3.137, 19.51], [-3.712, -2.685, 21.529], [-7.715, -3.589, 21.529], [-5.453, -4.493, 21.529], [-3.19, -5.397, 21.529], [-7.193, -6.302, 21.529], [-4.931, -7.206, 21.529], [-2.668, -8.11, 21.529], [-6.671, -9.014, 21.529], [-4.408, -9.918, 21.529]]}, "structure_relaxed_by_DFT": {"cell_angstrom": [[-6.265, 0.0, 0.0], [1.566, -8.138, 0.0], [0.0, 0.0, 27.029]], "elements": ["Hf", "Hf", "Hf", "Hf", "Hf", "Hf", "B", "B", "B", "B", "B", "B", "B", "B", "B", "B", "B", "B", "Hf", "Hf", "Hf", "Hf", "Hf", "Hf", "B", "B", "B", "B", "B", "B", "B", "B", "B", "B", "B", "B", "Hf", "Hf", "Hf", "Hf", "Hf", "Hf", "B", "B", "B", "B", "B", "B", "B", "B", "B", "B", "B", "B", "Fe", "Fe", "Fe", "Fe", "Fe", "Fe", "Fe", "Fe", "Fe", "Fe", "Fe", "Fe", "Fe", "Fe", "Fe", "Fe", "Fe", "Fe", "Fe", "Fe", "Fe", "Fe", "Fe", "Fe", "Fe", "Fe", "Fe", "Fe", "Fe", "Fe", "Fe", "Fe", "Fe", "Fe", "Fe", "Fe"], "positions_angstrom": [[-3.132, -5.425, 5.5], [-4.698, -2.713, 5.5], [0.0, -5.425, 5.5], [-1.566, -2.713, 5.5], [-1.566, -8.138, 5.5], [-4.698, -8.138, 5.5], [-3.132, -3.617, 7.176], [-4.698, -0.904, 7.176], [0.001, -3.617, 7.176], [-1.566, -0.904, 7.176], [-1.566, -6.33, 7.176], [-4.698, -6.33, 7.176], [-1.567, -4.521, 7.176], [-3.133, -1.808, 7.176], [-4.699, -4.521, 7.176], [-0.0, -1.808, 7.176], [-0.0, -7.233, 7.176], [-3.133, -7.233, 7.176], [-3.132, -5.425, 8.914], [-4.698, -2.713, 8.914], [0.0, -5.425, 8.914], [-1.566, -2.713, 8.914], [-3.132, 0.0, 8.914], [0.0, 0.0, 8.914], [-3.134, -3.618, 10.646], [-4.696, -0.904, 10.646], [-0.003, -3.619, 10.647], [-1.564, -0.902, 10.646], [-1.561, -6.328, 10.656], [-4.698, -6.33, 10.655], [-1.566, -4.521, 10.653], [-3.136, -1.808, 10.648], [-4.701, -4.523, 10.656], [-0.0, -1.81, 10.644], [0.004, -7.231, 10.648], [-3.13, -7.234, 10.647], [-3.126, -5.428, 12.378], [-4.715, -2.723, 12.374], [-0.001, -5.424, 12.409], [-1.58, -2.702, 12.375], [-3.116, 0.009, 12.376], [0.016, -0.007, 12.383], [-3.153, -3.569, 14.019], [-4.701, -0.946, 14.056], [-0.076, -3.632, 14.098], [-1.56, -0.865, 14.103], [-1.549, -6.341, 14.195], [-4.62, -6.355, 14.089], [-1.642, -4.496, 14.077], [-3.13, -1.789, 14.064], [-4.7, -4.505, 14.196], [-0.015, -1.833, 14.094], [0.071, -7.211, 14.076], [-3.101, -7.291, 14.056], [-3.315, -4.092, 15.993], [-7.308, -4.946, 15.99], [-5.117, -5.781, 16.011], [-2.86, -6.641, 16.011], [-6.898, -7.622, 15.977], [-4.579, -8.429, 15.659], [-2.284, -9.397, 16.008], [-6.301, -10.446, 15.714], [-5.522, -3.085, 15.933], [-3.604, -2.65, 17.994], [-7.602, -3.523, 17.964], [-5.351, -4.44, 18.006], [-3.087, -5.355, 18.035], [-7.087, -6.265, 18.018], [-4.838, -7.194, 17.962], [-2.572, -8.062, 18.003], [-6.571, -9.004, 17.945], [-4.303, -9.852, 17.927], [-3.333, -3.998, 20.026], [-7.335, -4.902, 20.026], [-5.073, -5.806, 20.026], [-2.811, -6.711, 20.026], [-6.813, -7.615, 20.026], [-4.551, -8.519, 20.026], [-2.289, -9.423, 20.026], [-6.291, -10.328, 20.026], [-5.595, -3.094, 20.026], [-3.594, -2.642, 22.045], [-7.596, -3.546, 22.045], [-5.334, -4.45, 22.045], [-3.072, -5.354, 22.045], [-7.074, -6.258, 22.045], [-4.812, -7.163, 22.045], [-2.55, -8.067, 22.045], [-6.552, -8.971, 22.045], [-4.29, -9.875, 22.045]]}, "notes_on_the_results": {"warnings": ["Some of the ceramic's atoms have moments in the joined cell, so its bare slab was relaxed with spin too, from those moments. That lowered it by 0.03 J/m², with moments that ended at up to 0.07 μB. The work to part allows for this, though only roughly, since the two cells' moments needn't be arranged alike. The ceramic's surface energy doesn't."]}, "run_times": ["search of a film's placings with PET-MAD (90 atoms): 128 s on 16 vCPUs (AMD EPYC).", "r²SCAN+rVV10 relaxation of a slab, 8 runs (36 to 90 atoms): 33 to 5,103 s each on 16 vCPUs (Intel Xeon)."]}